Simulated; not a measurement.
{"formula": "Cs5AgAs2", "space_group": "R-3m", "property": "relaxed structure and formation energy", "method": {"name": "r²SCAN+rVV10", "program": "dft"}, "notes": ["A learned potential took the relaxation's first steps, and DFT finished it. No distortion of lower symmetry was looked for, except any that an order of spins or orbitals brings, so the crystal may be unstable against one.", "The hull is built from a list of measured and predicted phases of these elements, in the same method. Most of those were relaxed by a learned potential and then loosely by DFT, which in a few left the potential's cell as it was.", "In our tests the cohesive energies of 22 transition metals missed by 0.4 eV per atom on average, and a compound carries its elements' errors in proportion.", "A label such as Cs1 counts that element's sites, in the structure's order.", "The formation energy is relative to bcc Cs, fcc Ag and grey As.", "Our list of phases has no other structure of this formula, so none was compared.", "The gap in r²SCAN+rVV10 is typically 20 to 30% too narrow, by our tests."], "structure": {"cell": {"a": 6.181, "c": 28.396}, "sites": [["Cs", "3a", 0, 0, 0], ["Cs", "6c", 0, 0, 0.1359], ["Cs", "6c", 0, 0, 0.2826], ["Ag", "3b", 0, 0, 0.5], ["As", "6c", 0, 0, 0.4114]], "relaxed_in": "r²SCAN+rVV10", "before_relaxation": {"source": "a calculated one from the Alexandria database", "space_group": "R-3m", "cell": {"a": 6.333, "c": 29.283}, "sites": [["Cs", "3a", 0, 0, 0], ["Cs", "6c", 0, 0, 0.1343], ["Cs", "6c", 0, 0, 0.2828], ["Ag", "3b", 0, 0, 0.5], ["As", "6c", 0, 0, 0.4123]]}}, "values": {"formation_energy_eV_per_atom": -0.492, "energy_above_hull_meV_per_atom": 0, "cohesive_energy_eV_per_atom": 2.14, "band_gap_eV": 1.18, "gap_is_direct": false, "least_direct_gap_eV": 1.56, "density_g_per_cm3": 4.89, "volume_Å3_per_atom": 39.14, "magnetic_order": "none", "dimensions_of_bonding": 3, "is_polar": false, "nearest_neighbours_Å": {"Ag–As": 2.52, "Cs–As": 3.65, "Cs–Ag": 3.67, "Cs–Cs": 3.85}, "neighbours": {"Cs1": "8 Cs (6 at 3.85 and 2 at 3.86 Å) and 6 As at 4.20 Å", "Cs2": "3 Ag at 3.67 Å, 8 Cs at 3.86 to 4.31 Å and 3 As at 3.93 Å", "Cs3": "4 As (3 at 3.65 and 1 at 3.66 Å) and 7 Cs (3 at 3.85, 1 at 4.17 and 3 at 4.31 Å)", "Ag": "2 As at 2.52 Å (180° apart) and 6 Cs at 3.67 Å", "As": "1 Ag at 2.52 Å and 10 Cs at 3.65 to 4.20 Å"}, "lowest_mixture_of_other_formulas": [{"formula": "Cs3As", "space_group": "P6_3cm", "share_of_atoms": 0.5, "formation_energy_eV_per_atom": -0.464, "structure_is_from": "the Materials Project"}, {"formula": "Cs2AgAs", "space_group": "Cmcm", "share_of_atoms": 0.5, "formation_energy_eV_per_atom": -0.496, "structure_is_by_analogy": true}], "energy_above_that_mixture_meV_per_atom": -12}, "notes_on_the_results": {"notes": ["The relaxed crystal is itself among the listed phases, one from Alexandria.", "No moments survive from a start with parallel spins.", "The band gap is indirect, from the zone-boundary point k = (0.5, 0, 0.5) to the zone-boundary point k = (0, 0, 1.5). The least direct gap lies at the zone-boundary point k = (0, 0, 1.5). Here k is in the reciprocal axes of the conventional cell."], "on_the_method": {"known_error": "On compounds with a large volume per atom in our tests, it missed measured formation enthalpies by 0.06 eV per atom and volumes by 1.7% on average. Its competing phases and elements may have used any of our builds. Put on one zero, their energies agreed within 0.13 meV per atom in nine of ten, but about one magnetic run in fifty ended in another state."}}, "run_times": {"relaxation_and_ground_state": ["The learned potential PET-MAD, first guess at the structure, which DFT may not use (8 atoms): 9 s on 4 vCPUs (AMD EPYC).", "r²SCAN+rVV10 single point (8 atoms, 32 k-points, spin-polarised): 12 s on 4 vCPUs (Intel Xeon).", "r²SCAN+rVV10 relaxation (8 atoms, 32 k-points, 6 steps): 23 s on 4 vCPUs (Intel Xeon).", "r²SCAN+rVV10 relaxation (8 atoms, 196 k-points, 3 steps): 9 s on 16 vCPUs (Intel Xeon).", "r²SCAN+rVV10 single point with band energies, 2 runs (8 atoms, 32 k-points): 15 s (bands at 24 k-points) and 23 s (bands at 40 k-points) on 4 vCPUs (Intel Xeon).", "Together these used 7.9 vCPU-minutes."]}}